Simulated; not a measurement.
{"formula": "NaRhZrO4", "space_group": "Imma", "property": "point defect", "of": {"defect": "Al on Zr's site"}, "method": {"name": "r²SCAN supercell at one k-point, searched from several starting structures in PBEsol, relaxed in VASP, given its energies by single points in our DFT code, corrected for its size, and set against HSE06's band edges", "program": "VASP 6.6.1 for the supercells' structures, with our DFT code for their energies, our DFT code for the band edges and the permittivity, and pydefect 0.10.1 for the correction", "known_error": "Twenty-four acceptors' levels were 0.26 eV from measured ones on average, and mostly too deep, and localised holes were up to 0.8 eV too deep; formation energies were 0.5 eV off for Schottky and Frenkel pairs, nearly all in halides, and a like calculation of neutral oxygen vacancies was 0.8 eV off. All those tests but the oxygen vacancies' had VASP's energies for the supercells, and not our DFT code's. The cells weren't relaxed again in our DFT code, which would usually change the energies only slightly. A capture's relaxation and emission peak are more sensitive to that."}, "notes": ["Charges from +1 to −1 were calculated, in a supercell of 84 atoms whose images lie 10.7 Å apart. There, at one mean-value k-point, away from Γ, VASP relaxed eight defect structures with PBEsol, and then, with r²SCAN, the best at each charge that the defect held. A relaxation stops, often at its first step in the second functional, once it is predicted to gain under 4 meV more in the first or 8 meV in the second, and that gain is counted. One that runs out of steps may have up to 50 meV left. The size correction (after Kumagai and Oba) uses a static permittivity of 17 to 20 by axis.", "Only the nearest neighbours are listed, so longer bonds may be left out. In such a compound of Rh, HSE06's gap may be too wide as well as too narrow, and the levels' depths err with it. The edges' error also passes into the formation energies of charged states, and of those with a shallow or localised carrier.", "The remaining notes are on the crystal's structure and ground state.", "In our tests on compounds of Rh, Ir, Pd, Pt or Au with oxygen or a halogen, the gap in r²SCAN was typically 30 to 50% narrower than HSE06's, which may itself be too wide."], "caution": "Some of these results are doubtful; see the notes after them.", "values": {"host_band_gap_eV": 3.08, "stable_charges": [0, -1], "further_charges_may_be_stable": true, "transition_levels": [{"charges": "0/-1", "above_valence_band_eV": 0.61, "below_conduction_band_eV": 2.47, "kind": "hole localised at the defect"}], "formation_energy_with_fermi_level_at_valence_band_top_eV": {"0": 0.55, "-1": 1.16}, "formation_energy_with_fermi_level_in_mid_gap_eV": -0.38, "growth_for_these_energies": {"favours_the_defect": "most", "chemical_potentials_from_elements_at_0_K_eV": {"Al": -6.36, "Zr": -8.68}, "in_equilibrium_with": ["the phases into which the crystal would decompose, in its place", "solid ZrO₂ from the Materials Project", "solid NaRhO₂ from the Materials Project", "solid NaAlO₂ from the Materials Project", "solid NaRh₂O₄ from the Materials Project"]}, "unpaired_electrons": {"0": 1, "-1": 0}, "capture_of_a_carrier": {"charge_before": 0, "captures": "electron", "zero_phonon_line_eV": 2.47, "relaxation_energy_eV": 0.63, "mean_phonon_energy_meV": 63, "huang_rhys_factor": 10.0, "classical_barrier_to_nonradiative_capture_eV": 1.34, "emission_peak_if_radiative_eV": 1.84, "emission_width_at_300_K_eV": 0.51}}, "structure": {"cell": {"a": 6.469, "b": 6.528, "c": 8.451}, "sites": [["Na", "4e", 0, 0.25, 0.6178], ["Rh", "4c", 0.25, 0.25, 0.25], ["Zr", "4a", 0, 0, 0], ["O", "8h", 0, 0.0485, 0.2469], ["O", "8i", 0.2067, 0.25, 0.0043]], "relaxed_in": "r²SCAN", "starting_structure": "a calculated one from the Alexandria database"}, "ground_state": {"method": "r²SCAN", "program": "our DFT code", "energy_above_hull_meV_per_atom": 107, "magnetic_order": "none"}, "notes_on_the_results": {"notes": ["Aligned by the mean electrostatic potential, HSE06's valence-band top lies 1.02 eV below r²SCAN's, and its conduction-band bottom 0.56 eV above r²SCAN's, whose gap is 1.50 eV with the supercell's settings. Unless it is said below, a deep level stays put while those edges move, so its depth changes by that edge's shift.", "The formation energies and levels are from single points in our DFT code with r²SCAN, at the same k-point, on the structures that VASP relaxed: the perfect cell's and the defect's at charges of 0 and −1, and also as the trapped hole distorts it. The elements' energies are our DFT code's too, as the chemical potentials are. The structures, the spins, the orbitals that decide which states count and the relaxation that follows a capture are VASP's. So are r²SCAN's own gap and band edges above, and the energy by which the perfect crystal traps a carrier, which therefore compares only roughly with the energies here.", "At the level (0/−1) the hole is localised on a single Rh (one with 6 O neighbours). Its energy is taken from the orbital that it empties, in the distorted cell with that orbital filled, since r²SCAN would spread it out, and moves with the valence-band top from r²SCAN to HSE06. It isn't known whether the defect can turn positive, since no starting structure put a second hole into the first one's distortion.", "At a charge of −1, it has 6 O at 1.92 to 1.95 Å, where Zr had 6 O at 2.11 Å. At a charge of 0 the defect has the localised hole. 52% of its orbital is on one Rh, with 13% on another Rh and 16% in all on two O nearby. The first Rh's 6 bonds to O, of 2.06 to 2.13 Å, shorten by between 0.00 and 0.09 Å.", "These energies put the crystal 107 meV per atom above its competing phases of other formulas, so it is taken as level with them, which narrows the chemical potentials' range or fixes them.", "At a charge of 0 the defect can capture an electron from the conduction-band bottom, which frees 2.47 eV. The atoms then move, by 1.6 amu^½ Å in mass-weighted distance, and give 0.63 eV to phonons, so the emission peaks at 1.84 eV. Of that relaxation, 0.29 eV is the correction for the cell's size, mostly for the ions' polarisation beyond it. The motion and its forces are only those within the cell. By the forces that set off that motion, the phonons' mean energy is 63 meV, and so the Huang–Rhys factor is 10. That makes the band 0.47 eV wide at half its height in the cold, and 0.51 eV at 300 K. The two states' parabolas cross 1.3 eV up, which is the classical barrier to capture without light. Any error in HSE06's gap passes into these energies. Stiff modes rule the phonons' mean energy, so the Huang–Rhys factor is a lower bound. The electron is taken from its band's edge, though by this method it first traps itself in this crystal, by at least 0.78 eV, which would lower the zero-phonon line by as much. In our tests in GaN, this method's emission peaks were 0.15 to 0.9 eV too low.", "By this method a hole also traps itself in the perfect crystal, by 0.28 eV, so no more than the rest of its depth binds it to the defect.", "O₂ is taken as no richer than at 1000 K and 1 bar, and all else is at 0 K. With the Fermi level less than 1.92 eV below the conduction-band bottom its energy is below zero, so it would form until it had pushed the Fermi level back. No growth is in equilibrium with so unstable a crystal. Its own atoms' chemical potentials are on average 0.11 eV higher than those that are used, and one element's may be many times that, which would shift the formation energies, but not the levels."]}, "run_times": {"this_property": ["Our DFT code, r²SCAN single point (14 atoms, 4×4×4 k-mesh): 6 s on 4 vCPUs (Intel Xeon).", "Our DFT code, HSE06 single point with band energies (14 atoms, 4×4×4 k-mesh, bands at 4 k-points): 80 s on 16 vCPUs (Intel Xeon).", "Our DFT code, r²SCAN single point with band energies (14 atoms, 5×5×5 k-mesh, bands at 4 k-points): 10 s on 4 vCPUs (Intel Xeon).", "Our DFT code, r²SCAN DFPT Γ-point phonons, permittivity and Born charges with their ground state (14 atoms, 96 k-points, further k-points of its own for the field's response): 65 s on 16 vCPUs (Intel Xeon).", "pydefect, finite-size charge corrections, 12 runs: 2 to 5 s each on 4 vCPUs, summing to 35 s.", "Our DFT code, r²SCAN single point, 4 runs (84 atoms, 1 k-point): from 66 s (charged cell) to 2.2 min (spin-polarised) on 4 vCPUs (Intel Xeon), summing to 5.8 min.", "Our DFT code, r²SCAN single point with band energies (14 atoms, 5×5×5 k-mesh, bands at 16 k-points): 21 s on 4 vCPUs (Intel Xeon).", "Its runs, timed or not, include those on the perfect crystal, and any on an element, but not those behind its hull of competing phases."]}}